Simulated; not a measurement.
{"formula": "RbZn4(BO3)3", "space_group": "P2/c", "property": "band gap under pressure", "method": {"name": "r²SCAN, from cells of slightly less and more volume with the shape and atoms relaxed, at 0 K", "program": "dft", "known_error": "In our tests of r²SCAN on nine mostly stiff crystals without moments, the gap's dE/d ln V was on average 1.0 eV from the measured one and its dE/dP 7 meV per GPa, though a soft crystal's error per GPa can be many times that."}, "notes": ["The remaining notes are on the crystal's structure and ground state.", "The gap in r²SCAN is typically 20 to 30% too narrow, by our tests."], "caution": "Some of these results are doubtful; see the notes after them.", "values": {"gap_slope_with_pressure_meV_per_GPa": null, "gap_slope_with_log_volume_eV": null, "least_direct_gap_slope_with_log_volume_eV": -1.65, "hydrostatic_bulk_modulus_GPa": 53.6}, "structure": {"cell": {"a": 6.854, "b": 5, "c": 12.696, "beta": 92.46}, "sites": [["Rb", "2e", 0, 0.2289, 0.25], ["Zn", "4g", 0.209, 0.3348, 0.5609], ["Zn", "4g", 0.487, 0.1494, 0.1246], ["B", "2f", 0.5, 0.6538, 0.25], ["B", "4g", 0.1897, 0.1531, 0.9535], ["O", "2f", 0.5, 0.3773, 0.25], ["O", "4g", 0.0436, 0.2525, 0.8914], ["O", "4g", 0.2628, 0.1057, 0.4381], ["O", "4g", 0.2737, 0.2956, 0.0378], ["O", "4g", 0.4065, 0.2087, 0.669]], "relaxed_in": "r²SCAN", "starting_structure": "a measured one from the Crystallography Open Database"}, "ground_state": {"method": "r²SCAN", "program": "dft", "energy_above_hull_meV_per_atom": 4, "band_gap_eV": 3.44, "magnetic_order": "none"}, "notes_on_the_results": {"notes": ["With 2% less and more volume (steps of 0.02 in ln V), and the shape and atoms relaxed, the pressure changes by +1.05 and −1.10 GPa, which is a bulk modulus of 53.6 GPa. Each 1% of volume changes a by 0.53%, b by 0.08% and c by 0.42%, and the angles too.", "The r²SCAN gap changes by +23 meV when squeezed and by −37 meV when stretched. Those make no single slope. The squeezed side alone gives a dE/d ln V of −1.15 eV and the stretched side −1.86, and neither counts as a result.", "The least direct gap changes by +31 meV when squeezed and by −35 meV when stretched, so its dE/d ln V is −1.65 eV and its dE/dP is 30.8 meV per GPa."]}, "run_times": {"this_property": ["r²SCAN relaxation in a fixed cell, 9 runs (34 atoms, 96 k-points): from 20 s (3 steps) to 87 s (6 steps) on 16 vCPUs, summing to 6.5 min.", "r²SCAN single point with band energies, 3 runs (34 atoms, 24 k-points, bands at 33 k-points): 8 to 17 s each on 16 vCPUs, summing to 34 s.", "Together these used 1.9 vCPU-hours."]}}